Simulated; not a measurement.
{"series": "Thermal ALD from Cu(hfac)(vtms) and Al(CH3)3", "what_changes": "the film or its face", "about": "These values are gathered from the members' own records, and the series may have further members that aren't given here. A pair of members is compared in the methods that have both. The methods disagree on it if two put it in opposite orders, each by more than any stated margin, and it's otherwise too close to tell if one is within that margin. Signs are counted likewise. A percentage is null where the mean size is within the margin. Agreement between methods doesn't show that they're right.", "quantities": [{"quantity": "the lowest temperature at which one dose of the precursor by itself leaves a C atom a nm² in broken ligands, in K", "methods_and_checks": ["Doses are 10 Pa of the precursor for 2 s and 100 Pa of each co-reactant for 10 s. optB88-vdW is close kin to rev-vdW-DF2, and RPBE has no dispersion, which can give a molecule a false barrier to landing. The model has only the film's own surface and buries free carbon only where a quantity says so, so it can miss the decomposition that ends a real window. It assumes that by-products never return, so that an uphill cycle can run, that a dose of Si or B limits itself, and that just one layer of a compound film can react in a cycle, and mixes freely. It also assumes that H and a co-reactant's own species don't crowd the precursor's, though in DFT's layers they do. Many windows rest on that, so a note gives rev-vdW-DF2's value with shared crowding where it differs. Each cycle has its own list of steps, whose choice can change a carbon-bearing precursor's growth hundreds of times, and decide whether there is any. A full layer can jam, since a step's products need their whole size in it, which can give a false lack of growth. Growth can be very sensitive to those sizes: making one residue 7% smaller cut one cycle's a hundredfold, and giving fragments that differ only in H their own sizes, in place of one, moved some onsets by over 200 K, in several functionals alike. Growth counts as the film's where it's near its composition, the precursor doesn't go on depositing with its residues, and no one foreign solid stays favoured, with over one atom a nm² of its foreign elements on the face, through all the doses (in unlimited growth, the precursor's) of the last cycle, or of most of the last ones where they swing. One usually is after some dose, so a real film may be impure. Growth doesn't count as self-limited where a longer dose of the precursor, or of a co-reactant with Al or Zn, was found to raise the deposit steeply, to several layers. All four functionals put every checked deposition from a halide, a carbonyl or RuO4 too far uphill, by about half of its enthalpy's mean size, so a lack of growth, or etching, may be false even where they agree. This model missed our pass mark against published processes (70% of each outcome right, and temperatures within 50 K, better than guessing their median and 75% in order). So did an earlier version, whose cases guided its changes. It ran at its own doses, on flat faces, and is fitted to no case, but wasn't built blind to any. Growth counted, self-limited or not, at any temperature that the paper tried, unless one foreign solid stayed favoured. The figures are rev-vdW-DF2's. Its new cases are too few for a pass. Of 6 processes that grew the metal, it grew it in 3, but all of those are just old cases with one more dose. In 6 that grew an oxide or a nitride, it grew no metal, but nothing else either. For 7 precursors, its temperatures of decomposition were a mean 219 K from the published ones (42% of the absolute temperature; +162 K with its sign), or 120 K (23%; +40 K) if their carbon can become graphite, against 85 K for guessing their median. Many of the published ones are only upper bounds, and one is disputed. On the old cases, which are no test of the changes, it grew the metal in 19 of the 24 that did (RPBE in 4, and rev-vdW-DF2 in 2 if every adsorbate crowds every other), and wrongly in 3 of the 11 that didn't. It was off by 78 K (16%; +58 K) in 18 lowest reported temperatures of growth, against 47 K for guessing, and by 267 K (50%; +255 K) in 8 of decomposition, or 126 K (24%; +37 K) with graphite, against 86 K. Most of the processes that grew the metal burn the ligands of Ru, Rh or Ir, and none confirms the model's growth from a chloride, or of a silicide or an aluminide. The model also missed our pass mark on published processes for Co, Cu, Ni, Pt, W and four nitrides, with no silicide or aluminide among them. They were listed beforehand, but the model was then changed after runs on closely related cycles, and a few weren't calculated. In rev-vdW-DF2 it grew the metal in 13 of 15 that did (7 if every adsorbate crowds every other, and 4 in RPBE), though two of those were only a Cu precursor's own decomposition. The count stayed at 13 until more of nitrogen's steps were added, which made it 14, but that came after these results had been seen, so the gain is no test. It grew the metal in just 2 of 12 more that had been set aside as poorer tests. It grew a conducting nitride in 2 of 10 that did, and only from 450 °C. Of 28 that gave an oxide, another nitride or nothing, it wrongly grew the conductor in 11 (4 with that crowding), and nothing in 14. With O₂ or O₃ as the only co-reactant, all 12 processes of Co, Cu, Ni and W really gave oxides, but it gave the metal in 7. It was off by a mean 122 K (23% of the absolute temperature; +89 K with its sign) in 11 lowest reported temperatures of growth, most of all on the nitrides, against 79 K for guessing their median. In 11 temperatures of decomposition, many only bounds and none on Cu or Ni, it was off by 264 K (51%; +264 K), or 135 K (26%; +84 K) with graphite, against 66 K."], "members": [{"member": "Cu(111)", "note": "None up to 923 K in RPBE. The precursor's carbon has no sink in the model's main runs, so any that stays shuts the face, and limits the growth by assumption. A lack of deposition by the precursor alone, or a window's upper end, is therefore no sign that it's stable. Other residues, or fragments that don't reach bare C, can still shut the face, so that is no sign of stability either.", "rev-vdW-DF2": 373.0, "r²SCAN+rVV10": 348.0, "optB88-vdW": 398.0}, {"member": "η₂-CuAl(001)", "note": "Perhaps lower in rev-vdW-DF2, r²SCAN+rVV10, optB88-vdW and RPBE. As the precursor lands, a ligand already lets go of much of its hold on the metal, so its binding includes that, and its first barriers aren't those of the whole molecule. Whether a search finds such a form is partly chance, and can make similar precursors' binding differ by over 2 eV. The precursor's carbon has no sink in the model's main runs, so any that stays shuts the face, and limits the growth by assumption. A lack of deposition by the precursor alone, or a window's upper end, is therefore no sign that it's stable. Other residues, or fragments that don't reach bare C, can still shut the face, so that is no sign of stability either. Near or below the simulated amounts of F*, DFT's layers rebuild the face or react, so their saturation is unsure, and a real face may go on reacting.", "rev-vdW-DF2": 323.0, "r²SCAN+rVV10": 323.0, "optB88-vdW": 323.0, "RPBE": 323.0}, {"member": "θ-CuAl₂(001)", "note": "Perhaps lower in rev-vdW-DF2, r²SCAN+rVV10, optB88-vdW and RPBE. The precursor's carbon has no sink in the model's main runs, so any that stays shuts the face, and limits the growth by assumption. A lack of deposition by the precursor alone, or a window's upper end, is therefore no sign that it's stable. Other residues, or fragments that don't reach bare C, can still shut the face, so that is no sign of stability either. Near or below the simulated amounts of F*, DFT's layers rebuild the face or react, so their saturation is unsure, and a real face may go on reacting.", "rev-vdW-DF2": 323.0, "r²SCAN+rVV10": 323.0, "optB88-vdW": 323.0, "RPBE": 323.0}, {"member": "θ-CuAl₂(101)", "note": "Perhaps lower in rev-vdW-DF2, r²SCAN+rVV10, optB88-vdW and RPBE. As the precursor lands, a ligand already lets go of much of its hold on the metal, so its binding includes that, and its first barriers aren't those of the whole molecule. Whether a search finds such a form is partly chance, and can make similar precursors' binding differ by over 2 eV. The precursor's carbon has no sink in the model's main runs, so any that stays shuts the face, and limits the growth by assumption. A lack of deposition by the precursor alone, or a window's upper end, is therefore no sign that it's stable. Other residues, or fragments that don't reach bare C, can still shut the face, so that is no sign of stability either. Near or below the simulated amounts of F*, DFT's layers rebuild the face or react, so their saturation is unsure, and a real face may go on reacting.", "rev-vdW-DF2": 323.0, "r²SCAN+rVV10": 323.0, "optB88-vdW": 323.0, "RPBE": 323.0}], "agreement": {"all methods but RPBE": {"on_each_member's_sign": {"agree": 4, "disagree": 0}, "on_each_pair's_order": {"agree": 0, "disagree": 0, "too_close_to_tell": 6}}, "all methods": {"on_each_member's_sign": {"agree": 4, "disagree": 0}, "on_each_pair's_order": {"agree": 0, "disagree": 0, "too_close_to_tell": 6}}, "r²SCAN+rVV10 against rev-vdW-DF2": {"on_each_member's_sign": {"agree": 4, "disagree": 0}, "on_each_pair's_order": {"agree": 0, "disagree": 0, "too_close_to_tell": 6}, "mean_difference": -6.25, "mean_absolute_difference_as_percent_of_the_mean_size": 1.9, "mean_absolute_difference_in_changes_between_members_as_percent_of_their_mean_size": null}, "optB88-vdW against rev-vdW-DF2": {"on_each_member's_sign": {"agree": 4, "disagree": 0}, "on_each_pair's_order": {"agree": 3, "disagree": 0, "too_close_to_tell": 3}, "mean_difference": 6.25, "mean_absolute_difference_as_percent_of_the_mean_size": 1.9, "mean_absolute_difference_in_changes_between_members_as_percent_of_their_mean_size": null}, "RPBE against rev-vdW-DF2": {"on_each_member's_sign": {"agree": 3, "disagree": 0}, "on_each_pair's_order": {"agree": 0, "disagree": 0, "too_close_to_tell": 3}, "mean_difference": 0.0, "mean_absolute_difference_as_percent_of_the_mean_size": 0.0, "mean_absolute_difference_in_changes_between_members_as_percent_of_their_mean_size": null}}}, {"quantity": "the width of the film's window of self-limited growth up to 400 °C, in K (25 for each temperature in it)", "methods_and_checks": ["Doses are 10 Pa of the precursor for 2 s and 100 Pa of each co-reactant for 10 s. optB88-vdW is close kin to rev-vdW-DF2, and RPBE has no dispersion, which can give a molecule a false barrier to landing. The model has only the film's own surface and buries free carbon only where a quantity says so, so it can miss the decomposition that ends a real window. It assumes that by-products never return, so that an uphill cycle can run, that a dose of Si or B limits itself, and that just one layer of a compound film can react in a cycle, and mixes freely. It also assumes that H and a co-reactant's own species don't crowd the precursor's, though in DFT's layers they do. Many windows rest on that, so a note gives rev-vdW-DF2's value with shared crowding where it differs. Each cycle has its own list of steps, whose choice can change a carbon-bearing precursor's growth hundreds of times, and decide whether there is any. A full layer can jam, since a step's products need their whole size in it, which can give a false lack of growth. Growth can be very sensitive to those sizes: making one residue 7% smaller cut one cycle's a hundredfold, and giving fragments that differ only in H their own sizes, in place of one, moved some onsets by over 200 K, in several functionals alike. Growth counts as the film's where it's near its composition, the precursor doesn't go on depositing with its residues, and no one foreign solid stays favoured, with over one atom a nm² of its foreign elements on the face, through all the doses (in unlimited growth, the precursor's) of the last cycle, or of most of the last ones where they swing. One usually is after some dose, so a real film may be impure. Growth doesn't count as self-limited where a longer dose of the precursor, or of a co-reactant with Al or Zn, was found to raise the deposit steeply, to several layers. All four functionals put every checked deposition from a halide, a carbonyl or RuO4 too far uphill, by about half of its enthalpy's mean size, so a lack of growth, or etching, may be false even where they agree. This model missed our pass mark against published processes (70% of each outcome right, and temperatures within 50 K, better than guessing their median and 75% in order). So did an earlier version, whose cases guided its changes. It ran at its own doses, on flat faces, and is fitted to no case, but wasn't built blind to any. Growth counted, self-limited or not, at any temperature that the paper tried, unless one foreign solid stayed favoured. The figures are rev-vdW-DF2's. Its new cases are too few for a pass. Of 6 processes that grew the metal, it grew it in 3, but all of those are just old cases with one more dose. In 6 that grew an oxide or a nitride, it grew no metal, but nothing else either. For 7 precursors, its temperatures of decomposition were a mean 219 K from the published ones (42% of the absolute temperature; +162 K with its sign), or 120 K (23%; +40 K) if their carbon can become graphite, against 85 K for guessing their median. Many of the published ones are only upper bounds, and one is disputed. On the old cases, which are no test of the changes, it grew the metal in 19 of the 24 that did (RPBE in 4, and rev-vdW-DF2 in 2 if every adsorbate crowds every other), and wrongly in 3 of the 11 that didn't. It was off by 78 K (16%; +58 K) in 18 lowest reported temperatures of growth, against 47 K for guessing, and by 267 K (50%; +255 K) in 8 of decomposition, or 126 K (24%; +37 K) with graphite, against 86 K. Most of the processes that grew the metal burn the ligands of Ru, Rh or Ir, and none confirms the model's growth from a chloride, or of a silicide or an aluminide. The model also missed our pass mark on published processes for Co, Cu, Ni, Pt, W and four nitrides, with no silicide or aluminide among them. They were listed beforehand, but the model was then changed after runs on closely related cycles, and a few weren't calculated. In rev-vdW-DF2 it grew the metal in 13 of 15 that did (7 if every adsorbate crowds every other, and 4 in RPBE), though two of those were only a Cu precursor's own decomposition. The count stayed at 13 until more of nitrogen's steps were added, which made it 14, but that came after these results had been seen, so the gain is no test. It grew the metal in just 2 of 12 more that had been set aside as poorer tests. It grew a conducting nitride in 2 of 10 that did, and only from 450 °C. Of 28 that gave an oxide, another nitride or nothing, it wrongly grew the conductor in 11 (4 with that crowding), and nothing in 14. With O₂ or O₃ as the only co-reactant, all 12 processes of Co, Cu, Ni and W really gave oxides, but it gave the metal in 7. It was off by a mean 122 K (23% of the absolute temperature; +89 K with its sign) in 11 lowest reported temperatures of growth, most of all on the nitrides, against 79 K for guessing their median. In 11 temperatures of decomposition, many only bounds and none on Cu or Ni, it was off by 264 K (51%; +264 K), or 135 K (26%; +84 K) with graphite, against 66 K."], "members": [{"member": "Cu(111)", "note": "The precursor's carbon has no sink in the model's main runs, so any that stays shuts the face, and limits the growth by assumption. A lack of deposition by the precursor alone, or a window's upper end, is therefore no sign that it's stable. Other residues, or fragments that don't reach bare C, can still shut the face, so that is no sign of stability either. At 375 °C in rev-vdW-DF2 the cycles don't settle, but swing, and their mean is given. Such swings need the model's uniform layer, and may not be real.", "rev-vdW-DF2": 0.0, "r²SCAN+rVV10": 0.0, "RPBE": 0.0}, {"member": "η₂-CuAl(001)", "note": "As the precursor lands, a ligand already lets go of much of its hold on the metal, so its binding includes that, and its first barriers aren't those of the whole molecule. Whether a search finds such a form is partly chance, and can make similar precursors' binding differ by over 2 eV. The precursor's carbon has no sink in the model's main runs, so any that stays shuts the face, and limits the growth by assumption. A lack of deposition by the precursor alone, or a window's upper end, is therefore no sign that it's stable. Other residues, or fragments that don't reach bare C, can still shut the face, so that is no sign of stability either. Near or below the simulated amounts of F*, DFT's layers rebuild the face or react, so their saturation is unsure, and a real face may go on reacting.", "rev-vdW-DF2": 0.0, "r²SCAN+rVV10": 0.0, "optB88-vdW": 0.0, "RPBE": 0.0}, {"member": "θ-CuAl₂(001)", "note": "The precursor's carbon has no sink in the model's main runs, so any that stays shuts the face, and limits the growth by assumption. A lack of deposition by the precursor alone, or a window's upper end, is therefore no sign that it's stable. Other residues, or fragments that don't reach bare C, can still shut the face, so that is no sign of stability either. Near or below the simulated amounts of F*, DFT's layers rebuild the face or react, so their saturation is unsure, and a real face may go on reacting.", "rev-vdW-DF2": 0.0, "r²SCAN+rVV10": 0.0, "optB88-vdW": 0.0, "RPBE": 0.0}, {"member": "θ-CuAl₂(101)", "note": "As the precursor lands, a ligand already lets go of much of its hold on the metal, so its binding includes that, and its first barriers aren't those of the whole molecule. Whether a search finds such a form is partly chance, and can make similar precursors' binding differ by over 2 eV. The precursor's carbon has no sink in the model's main runs, so any that stays shuts the face, and limits the growth by assumption. A lack of deposition by the precursor alone, or a window's upper end, is therefore no sign that it's stable. Other residues, or fragments that don't reach bare C, can still shut the face, so that is no sign of stability either. Near or below the simulated amounts of F*, DFT's layers rebuild the face or react, so their saturation is unsure, and a real face may go on reacting.", "rev-vdW-DF2": 0.0, "r²SCAN+rVV10": 0.0, "optB88-vdW": 0.0, "RPBE": 0.0}]}]}